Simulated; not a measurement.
{"formula": "CuCd3Cl8", "space_group": "C2/m", "property": "relaxed structure and formation energy", "method": {"name": "r²SCAN+U+rVV10 (U = 3 eV on Cu)", "program": "dft", "known_error": "On oxides, oxysalts and halides of mono- and divalent Cu in our tests, each left out of the fit of its elements' energies, it missed measured formation enthalpies by 0.02 eV per atom on average. Its competing phases and elements may have used any of our builds. Put on one zero, their energies agreed within 0.13 meV per atom in nine of ten, but about one magnetic run in fifty ended in another state."}, "notes": ["The hull is built from a list of measured and predicted phases of these elements, in the same method. Most of those were relaxed by a learned potential and then loosely by DFT, which in a few left the potential's cell as it was.", "The energies of the metals with a U, and of O₂, F₂ and Cl₂, each have a shift that is fitted to measured formation enthalpies.", "A label such as Cd1 counts that element's sites, in the structure's order.", "The formation energy is relative to Cu's fitted energy, hcp Cd and Cl₂'s fitted energy.", "Our list of phases has no other structure of this formula, so none was compared.", "Its gap is called direct or indirect in the zone of the magnetic cell, which is twice as large as the crystal's primitive cell and folds its bands.", "In our tests on five chlorides and bromides, the gap in r²SCAN with a U was up to 1.5 eV too narrow.", "r²SCAN+U+rVV10 can choose the wrong magnetic order, or give one to a crystal that really has none."], "caution": "Some of these results are doubtful; see the notes after them.", "values": {"formation_energy_eV_per_atom": -1.176, "energy_above_hull_meV_per_atom": 28, "band_gap_eV": 1.14, "gap_is_direct": true, "least_direct_gap_eV": 1.14, "density_g_per_cm3": 4.0, "volume_Å3_per_atom": 23.68, "magnetic_order": "antiferromagnetic", "kind_of_order_is_decided_in_this_method": true, "net_moment_μB_per_formula_unit": 0.0, "dimensions_of_bonding": 2, "is_polar": false, "nearest_neighbours_Å": {"Cu–Cl": 2.29, "Cd–Cl": 2.59}, "neighbours": {"Cu": "6 Cl (2 at 2.29 and 4 at 2.56 Å) [CuCl₆ octahedron, uneven bonds]", "Cd1": "6 Cl (2 at 2.62 and 4 at 2.63 Å) [CdCl₆ octahedron, angles 85 to 95°]", "Cd2": "6 Cl (2 at 2.59, 2 at 2.61 and 2 at 2.70 Å) [CdCl₆ octahedron, angles 81 to 99°]", "Cl1": "1 Cu at 2.29 Å and 2 Cd at 2.70 Å", "Cl2": "3 Cd (2 at 2.61 and 1 at 2.62 Å)", "Cl3": "1 Cu at 2.56 Å and 2 Cd at 2.59 and 2.63 Å"}, "shortest_distances_of_other_pairs_Å": {"Cu–Cd": 3.74, "Cd–Cd": 3.74}, "lowest_mixture_of_other_formulas": [{"formula": "CdCl2", "space_group": "R-3m", "share_of_atoms": 0.75, "formation_energy_eV_per_atom": -1.354, "structure_is_from": "the Materials Project"}, {"formula": "CuCl2", "space_group": "C2/m", "share_of_atoms": 0.25, "formation_energy_eV_per_atom": -0.754, "structure_is_from": "the Materials Project"}], "energy_above_that_mixture_meV_per_atom": 28}, "structure": {"cell": {"a": 12.898, "b": 7.591, "c": 7.317, "beta": 127.51}, "sites": [["Cu", "2a", 0, 0, 0], ["Cd", "2b", 0, 0.5, 0], ["Cd", "4e", 0.25, 0.25, 0], ["Cl", "4i", 0.2239, 0, 0.2321], ["Cl", "4i", 0.2448, 0, 0.7505], ["Cl", "8j", -0.0026, 0.2442, 0.7551]], "relaxed_in": "r²SCAN+U+rVV10 (U = 3 eV on Cu)", "before_relaxation": {"source": "a calculated one from the Alexandria database", "space_group": "C2/m", "cell": {"a": 13.122, "b": 7.763, "c": 8.084, "beta": 126.9}, "sites": [["Cu", "2a", 0, 0, 0], ["Cd", "2b", 0, 0.5, 0], ["Cd", "4e", 0.25, 0.25, 0], ["Cl", "4i", 0.2194, 0, 0.2083], ["Cl", "4i", 0.247, 0, 0.7738], ["Cl", "8j", 0.0012, 0.245, 0.7802]]}}, "notes_on_the_results": {"notes": ["DFT reaches this structure both by itself and after a learned potential has taken the relaxation's first steps. No distortion of lower symmetry was looked for, except any that an order of spins or orbitals brings, so the crystal may be unstable against one.", "Through its 6 Cl, Cu shares edges with 6 Cd. Through its 6 Cl, each Cd shares edges with 2 Cu and 4 Cd.", "The strongest bonds, judged by their lengths, form layers, and the shortest contact between those is Cl–Cl at 3.58 Å.", "Occupations of the d shells' natural orbitals, out of 1 for each spin, with U = 3 eV on Cu: Cu, majority 1.00 × 4, 0.99 and minority 1.00 × 4, 0.41.", "The electrons with a U may settle in several states, and this is the lowest that a search found in this cell."]}, "run_times": {"relaxation_and_ground_state": ["The learned potential PET-MAD, first guess at the structure, which DFT may not use (12 atoms): 14 s on 4 vCPUs (AMD EPYC).", "r²SCAN+U+rVV10 single point, 8 runs (12 atoms): from 8 s (48 k-points, light settings) to 18 s (3×3×3 k-mesh, spin-polarised) on 4 vCPUs, summing to 1.7 min.", "r²SCAN+U+rVV10 single point, 13 runs (spin-polarised): from 4 s (24 atoms, 12 k-points, light settings) to 24 s (12 atoms, 192 k-points) on 16 vCPUs, summing to 3.1 min.", "r²SCAN+U+rVV10 search for the lowest filling of the orbitals, 3 runs (spin-polarised, light settings): from 19 s to 39 s (both of those: 12 atoms, 2×2×2 k-mesh) on 4 vCPUs (Intel Xeon), summing to 86 s.", "r²SCAN+U+rVV10 relaxation, 6 runs (spin-polarised): from 14 s (12 atoms, 36 k-points, 2 steps) to 32 s (24 atoms, 72 k-points, 2 steps) on 16 vCPUs (Intel Xeon), summing to 2.3 min.", "r²SCAN+U+rVV10 single point with band energies, 3 runs (24 atoms, 72 k-points, spin-polarised): from 17 s (bands at 21 k-points) to 92 s (bands at 54 k-points) on 16 vCPUs, summing to 2.4 min.", "Together these used 2.3 vCPU-hours."]}}